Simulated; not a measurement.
{"formula": "SrO2", "space_group": "I4/mmm", "property": "relaxed structure and ground state", "method": {"name": "PBE", "program": "VASP 6.6.1", "in_general": "The crystal is relaxed with density functional theory in VASP, a plane-wave PAW code, using PBE, a GGA functional, with spin. DFT starts from a learned potential's guess (PET-MAD or PET-OMat) where that lies near the starting structure, and from the starting structure too where the guess goes far. A few collinear magnetic orders are tried wherever a moment survives, and the relaxation keeps the starting symmetry unless such an order lowers it. All this is at 0 K, for perfectly ordered crystals, without zero-point energy, spin–orbit coupling, a Hubbard U or long-range dispersion forces. VASP gives the energies, forces and stresses, and our own optimiser moves the atoms and the cell, with the stress corrected for the finite cutoff."}, "structure": {"cell": {"a": 3.566, "c": 6.815}, "sites": [["Sr", "2a", 0, 0, 0], ["O", "4e", 0, 0, 0.3897]], "relaxed_in": "PBE", "starting_structure": "a measured one from the Crystallography Open Database", "before_relaxation": {"space_group": "I4/mmm", "cell": {"a": 3.55, "c": 6.55}, "sites": [["Sr", "2a", 0, 0, 0], ["O", "4e", 0, 0, 0.397]]}}, "values": {"volume_Å3_per_atom": 14.44, "density_g_per_cm3": 4.58, "formation_energy_eV_per_atom": -1.874, "band_gap_eV": 2.97, "least_direct_gap_eV": 3.07, "magnetic_order": "none"}, "measured": ["Measured at an unlisted temperature: a = 3.550 Å and c = 6.550 Å (Zeitschrift für Kristallographie 92, 344, 1935; COD 1010114). Cells that old were often given in kX units, and so may be 0.2% too short. The relaxed volume is 5.0% larger. In the measured cell, the relaxed fractional coordinates put every atom within 0.05 Å of its measured place."], "notes_on_the_results": {"notes": ["Relaxed SrO₂: space group I4/mmm, 3 atoms in the primitive cell, 14.44 Å³ per atom, 4.58 g/cm³", "Neighbours: Sr has 10 O (8 at 2.63 and 2 at 2.66 Å). O has 1 O at 1.50 Å and 5 Sr (4 at 2.63 and 1 at 2.66 Å). The shortest Sr–Sr distance is 3.57 Å.", "Formation energy: −1.874 eV per atom, from fcc Sr (space group Fm-3m) and O₂ molecules.", "Magnetism: no moments survive from a start with parallel spins.", "Band gap (PBE): 2.97 eV, indirect, from the zone-boundary point k = (0, 0, 1) to a point near k = (0.01, 0, 0.58). The least direct gap is 3.07 eV, at the zone-boundary point k = (0, 0, 1). Here k is in the reciprocal axes of the conventional cell."]}, "run_times": {"this_calculation": ["VASP, PBE single point, 2 runs (3 atoms): 11 s (432 k-points) and 16 s (5×5×5 k-mesh, spin-polarised, light settings) on 16 vCPUs.", "The learned potential PET-OMat, finite-difference Hessian to precondition DFT's relaxation (3 atoms): 9 s on 4 vCPUs (Intel Xeon).", "VASP, PBE relaxation (3 atoms, 5×5×5 k-mesh, 3 steps): 18 s on 16 vCPUs (Intel Xeon).", "VASP, PBE single point with band energies (3 atoms, 200 k-points, bands at 147 k-points): 23 s on 16 vCPUs (AMD EPYC).", "Together these used 19 vCPU-minutes."]}}